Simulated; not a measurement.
{"formula": "Cs2TlAgBr6", "space_group": "Fm-3m", "property": "relaxed structure and ground state", "method": {"name": "SCAN", "program": "VASP 6.6.1", "in_general": "The crystal is relaxed with density functional theory in VASP, a plane-wave PAW code, using SCAN, a meta-GGA functional, with spin. DFT starts from a learned potential's guess (PET-MAD or PET-OMat) where that lies near the starting structure, and from the starting structure too where the guess goes far. A few collinear magnetic orders are tried wherever a moment survives, and the relaxation keeps the starting symmetry unless such an order lowers it. All this is at 0 K, for perfectly ordered crystals, without zero-point energy, spin–orbit coupling, a Hubbard U or long-range dispersion forces. VASP gives the energies, forces and stresses, and our own optimiser moves the atoms and the cell, with the stress corrected for the finite cutoff."}, "values": {"volume_Å3_per_atom": 34.31, "density_g_per_cm3": 5.12, "formation_energy_eV_per_atom": -1.17, "band_gap_eV": 0.0, "magnetic_order": "none"}, "structure": {"cell": {"a": 11.113}, "sites": [["Cs", "8c", 0.25, 0.25, 0.25], ["Tl", "4a", 0, 0, 0], ["Ag", "4b", 0.5, 0.5, 0.5], ["Br", "24e", 0.2527, 0, 0]], "relaxed_in": "SCAN", "starting_structure": "a calculated one from the Materials Project", "before_relaxation": {"space_group": "Fm-3m", "cell": {"a": 11.148}, "sites": [["Cs", "8c", 0.25, 0.25, 0.25], ["Tl", "4a", 0, 0, 0], ["Ag", "4b", 0.5, 0.5, 0.5], ["Br", "24e", 0.2515, 0, 0]]}}, "notes_on_the_results": {"notes": ["Relaxed Cs₂TlAgBr₆: space group Fm-3m, 10 atoms in the primitive cell, 34.31 Å³ per atom, 5.12 g/cm³", "Neighbours: Cs has 12 Br at 3.93 Å [CsBr₁₂ cuboctahedron]. Tl has 6 Br at 2.81 Å [TlBr₆ octahedron]. Ag has 6 Br at 2.75 Å [AgBr₆ octahedron]. Br has 1 Ag at 2.75 Å, 1 Tl at 2.81 Å (Ag–Br–Tl 180°) and 4 Cs at 3.93 Å.", "Formation energy: −1.170 eV per atom, from bcc Cs (space group Im-3m), hcp Tl (space group P6_3/mmc), fcc Ag (space group Fm-3m) and solid Br₂ (space group Cmce).", "Magnetism: no moments. No lower state came from starting with parallel spins.", "Band gap (SCAN): none, as the valence and conduction bands overlap, by at least 0.25 eV. The density of states at the Fermi level, averaged over about 0.1 eV, is 0.19 per eV per atom."]}, "run_times": {"this_calculation": ["VASP, SCAN single point, 4 runs (10 atoms): from 1.9 min (4×4×4 k-mesh, light settings) to 4.3 min (4×4×4 k-mesh, spin-polarised, light settings) on 4 vCPUs (Intel Xeon), summing to 11 min.", "The learned potential PET-OMat, finite-difference Hessian to precondition DFT's relaxation, 2 runs (10 atoms): 10 to 11 s each on 4 vCPUs (AMD EPYC).", "VASP, SCAN relaxation, 2 runs (10 atoms): 4.6 min (5×5×5 k-mesh, 3 steps) and 8.6 min (4×4×4 k-mesh, 10 steps) on 16 vCPUs.", "VASP, SCAN single point with band energies (10 atoms, 5×5×5 k-mesh, bands at 125 k-points): 8.4 min on 16 vCPUs (AMD EPYC).", "Together these used 6.6 vCPU-hours."]}}